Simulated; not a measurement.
{"formula": "CaVO3", "space_group": "Pnma", "property": "vacancy", "of": {"defect": "V vacancy", "charge": 0}, "method": {"name": "r²SCAN+U (U = 1 eV on V) supercell, relaxed in a fixed cell", "program": "dft"}, "notes": ["It is in an antiferromagnetic supercell of 80 atoms that repeats every 10.6 Å.", "With a U, the energy of elemental V has a shift that is fitted to measured formation enthalpies.", "In the compound the chemical potential of V is at most its element's, and wherever it is lower, the vacancy costs less by as much.", "Only the neutral defect was calculated, though in a crystal with a gap a charged one may cost less.", "The remaining notes are on the crystal's structure and ground state.", "r²SCAN+U can choose the wrong magnetic order, or give one to a crystal that really has none.", "A U can give moments to a compound with one d electron that really has none, as it does the metal SrVO₃, and VO₂, whose ions really pair."], "structure": {"cell": {"a": 5.302, "b": 7.669, "c": 5.296}, "sites": [["Ca", "4c", 0.036, 0.25, 0.4961], ["V", "4a", 0, 0, 0], ["O", "4c", 0.4851, 0.25, 0.5677], ["O", "8d", 0.2183, 0.5343, 0.7011]], "relaxed_in": "r²SCAN+U (U = 1 eV on V)", "starting_structure": "a calculated one from the Materials Project"}, "values": {"formation_energy_with_its_atom_put_in_its_element_eV": 5.19, "element_as": "V's fitted energy", "change_of_net_moment_muB": 3.0}, "ground_state": {"method": "r²SCAN+U", "program": "dft", "energy_above_hull_meV_per_atom": 0, "magnetic_order": "antiferromagnetic"}, "notes_on_the_results": {"notes": ["Relaxing moves the nearest atoms: 6 O by 0.13 to 0.27 Å outwards.", "The crystal's gap in r²SCAN+U is 0.34 eV, and the vacancy leaves 1.0 electrons in it, about 0.2 eV above the valence band.", "If V's charge in the crystal is +4, as was assumed, its vacancy leaves four holes. A U can hold them on single atoms, so relaxations were started with them on chosen atoms, and with none chosen. In the lowest, they go mainly to 2 V at 3.7 Å, 1 V at 3.8 Å and 1 V at 5.3 Å from the empty site. The moment within those atoms' spheres is 0.0 to 0.1 μB, against 0.8 in the crystal. Of the four starts, one ended in that state. The start on 2 V at 3.7 Å and 2 V at 3.8 Å ended with them on 2 V at 3.7 Å and 2 V at 3.8 Å, 0.02 eV higher, and with a net moment of 1.0 μB in the cell against the lowest's 3.0. The start on 2 V at 3.7 Å and 2 V at 5.4 Å ended with them on 2 V at 3.7 Å and 2 V at 3.8 Å, 0.02 eV higher, and with a net moment of 1.0 μB in the cell against the lowest's 3.0. The start with none chosen ended with them on 2 V at 3.7 Å and 2 V at 3.8 Å, 0.02 eV higher, and with a net moment of 1.0 μB in the cell against the lowest's 3.0. No start put a lone hole on a single anion. Other placements may be lower.", "The vacancy is set against the supercell relaxed without it, which lies 0.13 eV under the undistorted crystal. A learned potential (PET-OMat) gave DFT its first guess, and found no other low minimum by pushing the atoms around this vacancy. Three further starting structures for DFT had a new bond or two between the vacancy's anions. Those gave no clearly lower form. Also relaxed: the same site from a starting structure with bonded anions, 3.26 eV higher (its largest move is O's 1.10 Å, its shortest new contact is O–O at 1.45 Å and its highest filled level lies about 0.3 eV above the valence band)."]}, "run_times": {"this_property": ["The learned potential PET-OMat, relaxations of a supercell with a vacancy (79 atoms, 1 defect position): 74 s on 16 vCPUs (AMD EPYC).", "r²SCAN+U relaxation in a fixed cell, 17 runs (16 k-points, spin-polarised): from 2.5 min (79 atoms, 7 steps) to 16 min (79 atoms, 21 steps) on 16 vCPUs (AMD EPYC), summing to 2.3 h.", "r²SCAN+U single point, 5 runs (spin-polarised): from 10 s (20 atoms, 64 k-points) to 7.0 min (80 atoms, 48 k-points) on 16 vCPUs (AMD EPYC), summing to 16 min.", "Together these used 41 vCPU-hours.", "Its runs, timed or not, include those on the perfect crystal, but not any shared ones behind its element's energy."]}}